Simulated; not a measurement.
{"formula": "Sr4Ag2Zn", "space_group": "R-3m", "property": "orbital make-up of the electronic states", "method": {"name": "r²SCAN, with Löwdin's projections of the states", "program": "our DFT code", "known_error": "In our tests on 61 crystals, our DFT code and VASP agreed within 0.05 eV on a centre and 1 point on a share nine times in ten, but another choice of orbitals often changes a share by 10 to 60% of itself, and typically moves a centre by 0.1 eV, or by 0.3 for an early metal's d and 0.7 for a metal's p."}, "notes": ["Our DFT code projects the states on free atoms' orbitals, made orthogonal by Löwdin's method, and our own script averages over energy, so counts and shares are approximate.", "A shell's centre is the mean energy of the middle 80% of its filled states, over all its element's atoms, and its marks are the means around their 10% and 90% points. Its count includes its share of the bonds, so a formally empty shell has one too.", "In our tests against measurement (in arXiv:1505.05245 and arXiv:2007.11150), r²SCAN put the d states of Zn and Cd 1.6 to 3.2 eV too high.", "Energies are from the Fermi level, and states are counted down to −12 eV, or −17 for Zn 3d. A shell may have gaps between its marks, so its centre is a mean and needn't be a level. Weight in a distant band can pull a mark far out, and the centre too.", "Densities of states are of both spins, and are converged to about 5%, except beside narrow peaks and in dips. Those at the Fermi level are averaged over about 0.1 eV, so beside a steep edge they take in its tail.", "The rest of the states lies in shells that aren't named, such as most elements' outer s, or in no orbital, as between the atoms. Most metals' empty p shells aren't projected on, so their neighbours' counts and shares take in part of that weight.", "The empty d shell of Sr is projected on for the shares, and not for the counts.", "The d shell of Sr is wide enough to take in part of the neighbours' states, so its weight at the Fermi level can be too high."], "values": {"filled_shells": {"Ag 4d": {"electrons_per_atom": 9.9, "centre_eV": -4.89, "lower_mark_eV": -5.0, "upper_mark_eV": -4.8}, "Zn 3d": {"electrons_per_atom": 10.0, "centre_eV": -7.16, "lower_mark_eV": -7.2, "upper_mark_eV": -7.1}}, "states_at_the_fermi_level_per_eV_per_atom": 0.81, "mean_states_per_eV_per_atom_in_ranges_from_the_fermi_level": {"−1.5 to 0 eV": 0.54, "−0.3 to 0 eV": 0.92, "0 to 0.3 eV": 0.75, "0 to 1.5 eV": 0.73}, "shares_at_the_fermi_level_percent": {"Sr 4d": 65, "Ag 4d": 1, "the rest": 34}, "states_at_the_fermi_level_per_eV_per_atom_of_its_element": {"Sr 4d": 0.92, "Ag 4d": 0.032, "Zn 3d": 0.006}}, "structure": {"cell": {"a": 5.51, "c": 26.937}, "sites": [["Sr", "6c", 0, 0, 0.1239], ["Sr", "6c", 0, 0, 0.3737], ["Ag", "6c", 0, 0, 0.25], ["Zn", "3a", 0, 0, 0]], "relaxed_in": "r²SCAN", "starting_structure": "a calculated one from the Alexandria database"}, "ground_state": {"method": "r²SCAN", "program": "our DFT code", "energy_above_hull_meV_per_atom": 68, "magnetic_order": "none"}, "notes_on_the_results": {"notes": ["Within 1.5 eV of the Fermi level the density of states, per eV and atom and averaged over about 0.1 eV, is highest (0.94) at −0.20 eV. Within 1.5 eV of the Fermi level it is lowest (0.22) at the lower end of that range."]}, "run_times": {"this_property": ["Our DFT code, r²SCAN single point with density of states, 2 runs (7 atoms, 8×8×8 k-mesh, 14×14×14 k-mesh for the density of states): 26 to 27 s each on 16 vCPUs (AMD EPYC).", "Of these, the runs added for the analysis of the shells (methods run: r²SCAN) used 7.2 vCPU-minutes.", "Of these, the runs added for the analysis of the Fermi level (methods run: r²SCAN) used 6.9 vCPU-minutes.", "A calculation may also rest on runs that weren't added for it."]}}